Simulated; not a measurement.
{"formula": "In2SnAs3", "space_group": "Imm2", "property": "electric field gradients and quadrupole couplings", "method": {"name": "r²SCAN+rVV10", "program": "dft", "known_error": "In our tests on 74 crystals, 83 quadrupole couplings of various elements lay typically 10% from the measured ones, and within 25% four times in five, though small ones can be far off."}, "notes": ["The gradients are for atoms at rest. Vzz is the tensor's principal value of largest size. A coupling is the size of eQVzz/h, for the isotope's tabulated quadrupole moment Q (Stone, IAEA, INDC(NDS)-0833, 2021). A site's number counts its element's sites in the structure's order.", "Spin–orbit coupling is left out, which can move the gradients at and beside In and Sn. In our tests it moved some heavy elements' by next to nothing, and Bi's in Bi₂Se₃ by over half."], "caution": "Some of these results are doubtful; see the notes after them.", "structure": {"cell": {"a": 4.795, "b": 12.655, "c": 5.628}, "sites": [["In", "4d", 0, 0.3348, 0], ["Sn", "2a", 0, 0, 0.0156], ["As", "2b", 0, 0.5, 0.7109], ["As", "4d", 0, 0.1647, 0.7245]], "relaxed_in": "r²SCAN+rVV10", "starting_structure": "a calculated one from the Alexandria database"}, "values": {"sites": {"In": {"Vzz_1e21_V_per_m2": -3.96, "asymmetry": 0.28, "isotope": "115In", "quadrupole_coupling_size_MHz": 73.9, "highest_NQR_line_MHz": 12.2}, "Sn": {"Vzz_1e21_V_per_m2": -5.04, "asymmetry": 0.02}, "As1": {"Vzz_1e21_V_per_m2": 12.8, "asymmetry": 0.09, "Vzz_axis": "along a", "isotope": "75As", "quadrupole_coupling_size_MHz": 96.1, "highest_NQR_line_MHz": 48.1}, "As2": {"Vzz_1e21_V_per_m2": -5.14, "asymmetry": 0.32, "Vzz_axis": "at 13° to its shortest bond (to In)", "isotope": "75As", "quadrupole_coupling_size_MHz": 38.6, "highest_NQR_line_MHz": 19.6}}}, "ground_state": {"method": "r²SCAN+rVV10", "program": "dft", "energy_above_hull_meV_per_atom": 96, "magnetic_order": "none"}, "notes_on_the_results": {"notes": ["By Löwdin's projections, As1's p orbital along the axis of Vzz holds 1.10 electrons, and the two across it 1.28 each on average; As2's p orbital along the axis of Vzz holds 1.27 electrons, and the two across it 1.20 each on average. These counts move charge from anions to cations, so they compare only between sites with like neighbours, and to about 0.03 electron. In our tests an imbalance of under 0.2 electron followed the gradient poorly.", "At In and Sn, a coarser mesh of k-points may change the gradient by up to a quarter, or by 0.04 × 10²¹ V/m² where it is small."]}, "run_times": {"this_property": ["r²SCAN+rVV10 single point with electric field gradients, 2 runs (6 atoms): 20 s (1,125 k-points) and 30 s (2,592 k-points) on 16 vCPUs (AMD EPYC).", "r²SCAN+rVV10 single point (6 atoms, 576 k-points): 46 s on 4 vCPUs (AMD EPYC).", "Together these used 16 vCPU-minutes."]}}